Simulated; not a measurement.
{"title": "Co-reactant's ligand exchange, on β-Si₃N₄(0001) with 6.0 NH₂ and 6.0 NH per nm²: first SiH₂I₂ binds at N–H and loses I as HI; and in this step NH₃ replaces the grafted group's I with NH₂, releasing HI", "sort": "co-reactant's ligand exchange", "process": "Steps of this sort occur in a co-reactant's half-cycle of atomic layer deposition. These molecules and this surface are one of many combinations that were calculated for comparison, and need not be a working process.", "equation": "N–SiH₂I* + NH₃ → N–SiH₂(NH₂)* + HI", "notation": "A star marks what is bound to the surface. The atoms before a grafted atom count the surface's hydrogens that its ligands have taken, and it may be bonded to more.", "surface": "β-Si₃N₄(0001) with 6.0 NH₂ and 6.0 NH per nm², carrying the product of N–H* + SiH₂I₂ → N–SiH₂I* + HI. Its Si atom is bonded to one NH of the face's own", "molecules": ["SiH₂I₂, diiodosilane", "NH₃, ammonia", "HI, hydrogen iodide"], "series": [{"series": "on several surfaces: first SiH₂I₂ binds at X–H and loses I as HI; and in this step NH₃ replaces the grafted group's I with NH₂, releasing HI", "what_changes": "the surface", "here": "β-Si₃N₄(0001) with 6.0 NH₂ and 6.0 NH per nm²"}, {"series": "on β-Si₃N₄(0001) with 6.0 NH₂ and 6.0 NH per nm²: first SiH₂L₂ binds at N–H and loses L as HL; and in this step NH₃ replaces the grafted group's L with NH₂, releasing HL", "what_changes": "the ligand L", "here": "I"}, {"series": "on β-Si₃N₄(0001) with 6.0 NH₂ and 6.0 NH per nm²: first a precursor of Si binds at N–H and loses I as HI; and in this step NH₃ replaces the grafted group's I with NH₂, releasing HI", "what_changes": "the rest of the precursor", "here": "SiH₂I₂"}, {"series": "on β-Si₃N₄(0001) with 6.0 NH₂ and 6.0 NH per nm²: first SiH₂I₂ binds at N–H and loses I as HI; and in this step HY replaces the grafted group's I with Y, releasing HI", "what_changes": "the molecule HY", "here": "NH₃"}, {"series": "on β-Si₃N₄(0001) with 6.0 NH₂ and 6.0 NH per nm²: first SiH₂I₂ binds at N–H and loses I as HI; and in this step NH₃ replaces the grafted group's I with NH₂, releasing HI, with or without a helper, whose own adsorption counts in energies from the gas", "what_changes": "the helping molecule", "here": "none"}], "method": {"slab": "The slab was cut from the bulk crystal, with five atomic planes. Its lowest layers are held at the bulk's places, and their cut bonds are capped with H. Its top was annealed with the learned potential PET-MAD-S 1.6, and r²SCAN+rVV10 then chose among several forms. The cell has r²SCAN+rVV10's own lattice constants. The crystal's own narrow channels run straight through the slab, to its held back. For this record DFT relaxed all but the 60 held atoms of the slab's 162 (Si₄₆N₆₉H₄₆I), in a periodic cell of 13.16 by 13.16 Å at 120° (1.50 nm²) that is 25 Å high.", "dft": "Plane-wave PAW DFT in our DFT code, with a cutoff of 510 eV (around which the plane waves fade out), the Γ point alone, Gaussian smearing of 0.01 eV and a dipole correction. Each gas is one molecule in a box, at the same cutoff. Structures were converged on r²SCAN+rVV10's own forces, to 0.03 eV/Å unless a doubt says otherwise, by our optimiser, in which a learned potential only chooses the next point. Each energy is then a single point with a search for lower electronic states, magnetic ones included. The values in HSE06-D3(BJ), rev-vdW-DF2, RPBE and ωB97M-V are such single points on r²SCAN+rVV10's structures, and not those methods' own minima or saddles. RPBE has no dispersion term, so can put a state that dispersion binds, as it does a large adsorbed molecule, far too high.", "search": "Paths were searched with the potential PET-MAD (PET-MAD-S 1.6, learned from r²SCAN without spin), with D3(BJ) added. From 4 choices of reacting atoms it relaxed 290 poses with the bonds half made, tried to climb from 43 of them to saddles, and drove the bonds from 20 other starts, and found 25 paths, repeats included. The choices were of these sorts: at the grafted Si, with the molecule's hydrogen going straight to the I; at the grafted Si, with the proton brought to an NH bonded to two Si; at the grafted Si, with the proton brought to an NH₂ bonded to one Si. A second learned potential made 159 further searches for saddles and relaxed 200 poses of the adsorbed gas. 9 of the lowest paths were then tried in DFT. The record gives one that runs downhill from the gas if there is one, and otherwise the lowest, preferring those without side reactions. Each saddle has a negative curvature in DFT, and was followed down on both sides. A lower path, or another reaction altogether, may exist. Any barrier between the gas and the path's start wasn't searched for in DFT.", "clusters": "A value “on a cluster” is the slab's in ωB97M-V, plus the named method's less ωB97M-V's on H12IN3Si2, which is cut from each structure around the reacting atoms, with H on its 4 cut bonds. A gas is its own cluster. Those runs are our DFT code's, all-electron and scalar-relativistic, with the functionals in x2c-TZVPPall with added diffuse functions, and with no counterpoise correction. CCSD(T) is on restricted Hartree–Fock orbitals, with a frozen core and frozen natural orbitals, in x2c-TZVPPall, and MP2 adds the step to x2c-QZVPPall with diffuse functions, without extrapolating. Whatever the cluster leaves out, such as most of a molecule's binding by dispersion, stays the hybrid's. As a test of the cut, the change from r²SCAN+rVV10 to ωB97M-V in the barrier differs by 0.02 eV between cluster and slab, or 4% of that value.", "zero_point_terms": "They are harmonic, from the vibrations of 14 atoms at and around the reacting bonds, with all the others held. Each is for r²SCAN+rVV10's own states, and needn't suit a method whose value is between others.", "warnings": "The optimiser's points go through the program's interface for dynamics, which can warn of a trajectory's energy whenever the search jumps to an unrelated structure. A real change of electronic state at a given structure shows against its single point, and is then listed as a doubt."}, "known_errors": ["This sort of step missed our check against measurements. Against 4 measured apparent activation energies, of silanes with silica's OH and of water with Al–CH₃, with zero-point terms added, r²SCAN+rVV10 was off by 0.27 eV on average (31% of their mean size), and too low in 2. On the same structures the error was 0.26 eV (30%) in HSE06-D3(BJ), 0.28 eV (33%) in rev-vdW-DF2, 0.48 eV (56%) in RPBE. Of 5 differences over 0.3 eV between those cases, r²SCAN+rVV10 had the right sign in 3, and was off by 0.45 eV (55%) on average. One reference was measured in supercritical CO₂, and one is our slope through two measured rates. No barrier of a metal precursor, or on a nitride, was checked. As a rough test of energies, one molecule's ligand exchanges in r²SCAN+rVV10 released this share of a whole cycle's measured heat, which includes the film's condensation: 72% for Al₂O₃.", "In 97 random steps of this kind, searched with one potential, a second search with twice the tries found a path more than 0.1 eV lower, or one with no barrier, in 16, where barriers averaged 0.9 eV. Three slower ones hadn't ended, and neither search can find a mechanism that wasn't among its routes.", "On our structures, mostly of non-metals, VASP's single points repeated 133 of r²SCAN+rVV10's barriers to 0.008 eV on average (1% of their mean size), and 159 reaction energies to 0.012 eV (1%). A finer k-mesh moved such values by under 0.01 eV on average (under 1%), and by 0.17 eV at most.", "Energies are electronic ones, extrapolated to no smearing, with no zero-point, thermal or entropy terms and no spin–orbit coupling. They hold for this slab and coverage, and the slab's size wasn't varied for this case."], "reacting_bonds": {"site_and_mechanism": "at the grafted Si, with the proton brought to an NH₂ bonded to one Si (as the search began, since a pair that it drew together doesn't meet on the path)", "bonds_to_form": ["Si159–N163"], "bonds_to_break": ["N163–H164", "Si159–I162"], "pairs_that_the_search_drew_together": ["H164–I162", "H164–N142"]}, "outcome": "Two saddles were found on the path. The path's largest rise is from the path's end to the products apart.", "values": [{"quantity": "barrier", "definition": "The energy of saddle 1 less that of the adsorbed complex. It's the path's largest rise from a minimum to a later saddle. The path itself starts 0.18 eV above the latter, and no barrier between those two was calculated.", "eV": {"r²SCAN+rVV10": 0.39, "CCSD(T) on a cluster": 0.45, "HSE06-D3(BJ)": 0.41, "rev-vdW-DF2": 0.41, "RPBE": 0.46, "ωB97M-V": 0.41}, "agreement": "The slab's 4 methods with dispersion span 0.02 eV, or 5% of r²SCAN+rVV10's value.", "zero_point_term_to_add_eV": {"r²SCAN+rVV10": 0.04}}, {"quantity": "saddle's energy from the gas", "definition": "The energy of saddle 1 less that of the reactants apart. It's negative where the saddle lies below the gas's level.", "eV": {"r²SCAN+rVV10": 0.06, "CCSD(T) on a cluster": 0.15, "HSE06-D3(BJ)": 0.07, "rev-vdW-DF2": 0.11, "RPBE": 0.46, "ωB97M-V": 0.1}, "agreement": "The slab's 4 methods with dispersion agree on the sign, and span 0.05 eV. RPBE, without dispersion, has the same sign as r²SCAN+rVV10.", "zero_point_term_to_add_eV": {"r²SCAN+rVV10": 0.1}}, {"quantity": "reverse barrier", "definition": "The energy of saddle 1 less that of the path's end. It's the largest such rise on the way back from the path's end.", "eV": {"r²SCAN+rVV10": 0.64, "CCSD(T) on a cluster": 0.57, "HSE06-D3(BJ)": 0.67, "rev-vdW-DF2": 0.55, "RPBE": 0.35, "ωB97M-V": 0.63}, "agreement": "The slab's 4 methods with dispersion span 0.12 eV, or 19% of r²SCAN+rVV10's value.", "zero_point_term_to_add_eV": {"r²SCAN+rVV10": -0.05}}, {"quantity": "largest rise", "definition": "Each method's own largest rise from one state to a later one, between the reactants and the products, among the states that it calculated. In r²SCAN+rVV10 it's from the path's end to the products apart.", "eV": {"CCSD(T) on a cluster": 0.85, "HSE06-D3(BJ)": 1.21, "rev-vdW-DF2": 0.91, "RPBE": 0.51, "ωB97M-V": 0.98}, "zero_point_term_to_add_eV": {"r²SCAN+rVV10": -0.24}}, {"quantity": "adsorption energy", "definition": "The energy of the adsorbed complex less that of the reactants apart. It's negative where the gas binds, before it reacts. Only places near the reacting sites were searched.", "eV": {"r²SCAN+rVV10": -0.33, "CCSD(T) on a cluster": -0.29, "HSE06-D3(BJ)": -0.34, "rev-vdW-DF2": -0.3, "RPBE": 0.0, "ωB97M-V": -0.32}, "agreement": "The slab's 4 methods with dispersion agree on the sign, and span 0.04 eV, or 12% of r²SCAN+rVV10's value.", "zero_point_term_to_add_eV": {"r²SCAN+rVV10": 0.07}}, {"quantity": "reaction energy", "definition": "The energy of the products apart less that of the reactants apart. It's negative where the step releases energy. The surface after was relaxed from this path's end, and may not be in its lowest form.", "eV": {"r²SCAN+rVV10": 0.5, "CCSD(T) on a cluster": 0.44, "HSE06-D3(BJ)": 0.61, "rev-vdW-DF2": 0.47, "RPBE": 0.5, "ωB97M-V": 0.45}, "agreement": "The slab's 4 methods with dispersion agree on the sign, and span 0.16 eV, or 32% of r²SCAN+rVV10's value. RPBE, without dispersion, has the same sign as r²SCAN+rVV10.", "zero_point_term_to_add_eV": {"r²SCAN+rVV10": -0.09}}, {"quantity": "reaction energy before anything leaves", "definition": "The energy of the path's end less that of the reactants apart. At the path's end the acid is a salt, with its proton on N142, 6.1 Å from the halide.", "eV": {"r²SCAN+rVV10": -0.58, "CCSD(T) on a cluster": -0.41, "HSE06-D3(BJ)": -0.6, "rev-vdW-DF2": -0.44, "RPBE": 0.11, "ωB97M-V": -0.53}, "agreement": "The slab's 4 methods with dispersion agree on the sign, and span 0.16 eV, or 28% of r²SCAN+rVV10's value. RPBE, without dispersion, has the opposite sign to r²SCAN+rVV10.", "zero_point_term_to_add_eV": {"r²SCAN+rVV10": 0.15}}, {"quantity": "desorption energy of what leaves", "definition": "The energy of the products apart less that of the path's end. It includes the surface's relaxation afterwards, and no barrier to it was searched for. At the path's end the acid is a salt, with its proton on N142, 6.1 Å from the halide.", "eV": {"CCSD(T) on a cluster": 0.85, "HSE06-D3(BJ)": 1.21, "rev-vdW-DF2": 0.91, "RPBE": 0.39, "ωB97M-V": 0.98}, "zero_point_term_to_add_eV": {"r²SCAN+rVV10": -0.24}}], "rate_constants": {"about": "log₁₀ of rates in s⁻¹ over one saddle at one site, by harmonic transition-state theory. Each takes its method's energies, and r²SCAN+rVV10's quantum vibrations of the atoms that the zero-point terms cover, with those under 50 cm⁻¹ raised to that. The spread is that of the methods with dispersion. It isn't the whole error, since tunnelling, other paths, anharmonic motion and the other atoms' entropy are left out. None is given where a barrier is too low for the theory, or from a molecule that the method binds by under 3kT. They haven't been checked against measurements, and aren't rates of growth or etching.", "tables": [{"of": "From the gas over saddle 1. It's for a free site and an ideal gas at 1 Torr, and holds while adsorbed molecules mostly desorb again. None is given where they would mostly fill the site. The products lie above this saddle, so the whole step can be far slower.", "rates": [{"celsius": 100, "log10_per_second": {"r²SCAN+rVV10": 0.0, "CCSD(T) on a cluster": -1.3, "HSE06-D3(BJ)": -0.2, "rev-vdW-DF2": -0.7, "RPBE": -5.4, "ωB97M-V": -0.5}, "spread_in_decades": 1.3}, {"celsius": 200, "log10_per_second": {"r²SCAN+rVV10": 0.4, "CCSD(T) on a cluster": -0.6, "HSE06-D3(BJ)": 0.3, "rev-vdW-DF2": -0.1, "RPBE": -3.9, "ωB97M-V": 0.0}, "spread_in_decades": 1.0}, {"celsius": 300, "log10_per_second": {"r²SCAN+rVV10": 0.7, "CCSD(T) on a cluster": -0.1, "HSE06-D3(BJ)": 0.6, "rev-vdW-DF2": 0.3, "RPBE": -2.8, "ωB97M-V": 0.4}, "spread_in_decades": 0.8}, {"celsius": 400, "log10_per_second": {"r²SCAN+rVV10": 0.9, "CCSD(T) on a cluster": 0.2, "HSE06-D3(BJ)": 0.8, "rev-vdW-DF2": 0.6, "RPBE": -2.1, "ωB97M-V": 0.6}, "spread_in_decades": 0.7}]}, {"of": "From the adsorbed complex over saddle 1. The molecule can desorb instead, so this doesn't rank gases by how readily they react. The products lie above this saddle, so the whole step can be far slower.", "rates": [{"celsius": 100, "log10_per_second": {"r²SCAN+rVV10": 5.8, "CCSD(T) on a cluster": 5.1, "HSE06-D3(BJ)": 5.6, "rev-vdW-DF2": 5.6, "RPBE": null, "ωB97M-V": 5.5}, "spread_in_decades": 0.7}, {"celsius": 200, "log10_per_second": {"r²SCAN+rVV10": 7.0, "CCSD(T) on a cluster": 6.4, "HSE06-D3(BJ)": 6.8, "rev-vdW-DF2": 6.8, "RPBE": null, "ωB97M-V": 6.7}, "spread_in_decades": 0.6}, {"celsius": 300, "log10_per_second": {"r²SCAN+rVV10": 7.7, "CCSD(T) on a cluster": 7.2, "HSE06-D3(BJ)": 7.5, "rev-vdW-DF2": 7.5, "RPBE": null, "ωB97M-V": 7.5}, "spread_in_decades": 0.5}, {"celsius": 400, "log10_per_second": {"r²SCAN+rVV10": 8.2, "CCSD(T) on a cluster": 7.8, "HSE06-D3(BJ)": 8.1, "rev-vdW-DF2": 8.1, "RPBE": null, "ωB97M-V": 8.0}, "spread_in_decades": 0.4}]}, {"of": "Backwards from the path's end over saddle 1. The molecule can desorb instead, so this doesn't rank gases by how readily they react.", "rates": [{"celsius": 100, "log10_per_second": {"r²SCAN+rVV10": 4.4, "CCSD(T) on a cluster": 5.4, "HSE06-D3(BJ)": 4.0, "rev-vdW-DF2": 5.6, "RPBE": 8.4, "ωB97M-V": 4.6}, "spread_in_decades": 1.6}, {"celsius": 200, "log10_per_second": {"r²SCAN+rVV10": 6.2, "CCSD(T) on a cluster": 7.0, "HSE06-D3(BJ)": 5.9, "rev-vdW-DF2": 7.2, "RPBE": 9.3, "ωB97M-V": 6.3}, "spread_in_decades": 1.3}, {"celsius": 300, "log10_per_second": {"r²SCAN+rVV10": 7.4, "CCSD(T) on a cluster": 8.1, "HSE06-D3(BJ)": 7.2, "rev-vdW-DF2": 8.2, "RPBE": null, "ωB97M-V": 7.5}, "spread_in_decades": 1.0}, {"celsius": 400, "log10_per_second": {"r²SCAN+rVV10": 8.3, "CCSD(T) on a cluster": 8.8, "HSE06-D3(BJ)": 8.0, "rev-vdW-DF2": 8.9, "RPBE": null, "ωB97M-V": 8.3}, "spread_in_decades": 0.9}]}]}, "notes": ["Where two minima follow each other on the path, the saddle between them wasn't located. They can differ in conformation or in bonding.", "A separate search over sites and conformers found no product of this equation alone that lies more than 0.05 eV below this path's."], "states": {"about": "All of these are r²SCAN+rVV10's, unless a key names another method. An atom's number is its place in the cell, and a bonded neighbour is any atom within about 1.3 times the sum of the covalent radii, which at a saddle can be a mere contact. Energies count from the surface before the step, with any arriving gas far away. An imaginary wavenumber is from DFT's curvature along a direction that the optimiser's model gave, so its size is a lower limit. Stiff vibrations are the harmonic ones above 1300 cm⁻¹, of the atoms around the reacting bonds alone. A slab's gap and edges are those of the whole thin slab at its k-points, surface states and underside included, so they aren't the material's own. Where a molecule has no bound empty level, its LUMO is a state of its box. The dipole is the whole cell's, and is positive where its positive end is on top.", "in_order": [{"state": "the surface before the step", "is": "a minimum", "lengths_Å": {"Si159–I162": 2.5}, "stiff_vibrations_per_cm": [1537, 2231, 2241, 3274, 3538, 3634], "bonded_neighbours_Å": {"N142": "H148 1.01, H146 1.01, Si89 1.72", "Si159": "H161 1.48, H160 1.48, N134 1.68, I162 2.50", "I162": "Si159 2.50"}, "bader_charges_e": {"N142": -1.58, "Si159": 2.8, "I162": -0.65}, "gap_eV": {"r²SCAN+rVV10": 3.88, "HSE06-D3(BJ)": 4.49}, "band_edges_from_the_vacuum_eV": {"r²SCAN+rVV10": {"highest_filled": -4.81, "lowest_empty": -0.93}, "HSE06-D3(BJ)": {"highest_filled": -5.4, "lowest_empty": -0.91}}, "dipole_e_Å": 0.3}, {"state": "the arriving gas", "is": "a molecule of NH₃", "lengths_Å": {"N163–H164": 1.01}, "stiff_vibrations_per_cm": [1669, 1671, 3472, 3592, 3593], "bonded_neighbours_Å": {"N163": "H165 1.01, H164 1.01, H166 1.01", "H164": "N163 1.01"}, "bader_charges_e": {"N163": -1.05, "H164": 0.35}, "homo_lumo_gap_eV": {"r²SCAN+rVV10": 6.23, "HSE06-D3(BJ)": 6.76}}, {"state": "the adsorbed complex", "is": "a minimum off the path, the lowest that was found with the gas whole, which may lie at another site", "energy_eV": -0.33, "lengths_Å": {"N163–H164": 1.02, "N163–H146": 2.09, "H164–N151": 2.2}, "bonded_neighbours_Å": {"H146": "N142 1.02", "N151": "H154 1.01, H157 1.01, Si92 1.72", "N163": "H166 1.01, H165 1.01, H164 1.02", "H164": "N163 1.02"}, "bader_charges_e": {"H146": 0.45, "N151": -1.6, "N163": -1.11, "H164": 0.4, "sum over the atoms from the gas": 0.0}, "gap_eV": {"r²SCAN+rVV10": 3.87, "HSE06-D3(BJ)": 4.44}, "dipole_e_Å": 0.35}, {"state": "the path's start", "is": "a minimum", "energy_eV": -0.15, "lengths_Å": {"Si159–N163": 3.73, "N163–H164": 1.02, "Si159–I162": 2.47, "H164–I162": 4.8, "H164–N142": 5.68}}, {"state": "saddle 1", "is": "a saddle", "energy_eV": 0.06, "lengths_Å": {"Si159–N163": 2.39, "N163–H164": 1.02, "Si159–I162": 2.55, "H164–I162": 4.2, "H164–N142": 4.65}, "angles_deg": {"H164–N163–Si159": 115, "I162–Si159–N163": 81}, "imaginary_wavenumber_per_cm": 103, "bonded_neighbours_Å": {"N142": "H148 1.01, H146 1.01, Si89 1.73", "Si159": "H161 1.49, H160 1.50, N134 1.71, I162 2.55", "I162": "Si159 2.55", "N163": "H166 1.01, H165 1.01, H164 1.02", "H164": "N163 1.02"}, "bader_charges_e": {"N142": -1.58, "Si159": 2.8, "I162": -0.65, "N163": -1.14, "H164": 0.42}, "gap_eV": {"r²SCAN+rVV10": 3.91, "HSE06-D3(BJ)": 4.54}, "dipole_e_Å": 0.15}, {"state": "intermediate 1", "is": "a minimum", "energy_eV": -0.49, "lengths_Å": {"Si159–N163": 1.85, "N163–H164": 1.04, "Si159–I162": 3.96, "H164–I162": 4.09, "H164–N142": 4.77}}, {"state": "intermediate 2", "is": "a minimum", "energy_eV": -0.53, "lengths_Å": {"Si159–N163": 1.83, "N163–H164": 1.07, "Si159–I162": 4.5, "H164–I162": 5.26, "H164–N142": 1.8}, "bonded_neighbours_Å": {"N142": "H148 1.02, H146 1.02, Si89 1.75", "Si159": "H160 1.48, H161 1.48, N134 1.69, N163 1.83", "I162": "none", "N163": "H165 1.02, H166 1.06, H164 1.07, Si159 1.83", "H164": "N163 1.07"}, "bader_charges_e": {"N142": -1.53, "Si159": 3.0, "I162": -0.77, "N163": -1.47, "H164": 0.5}, "gap_eV": {"r²SCAN+rVV10": 4.07, "HSE06-D3(BJ)": 4.49}, "dipole_e_Å": -0.02}, {"state": "saddle 2", "is": "a saddle", "energy_eV": -0.42, "lengths_Å": {"Si159–N163": 1.79, "N163–H164": 1.29, "Si159–I162": 4.8, "H164–I162": 5.68, "H164–N142": 1.33}, "angles_deg": {"H164–N163–Si159": 115, "I162–Si159–N163": 73}, "imaginary_wavenumber_per_cm": 871, "bonded_neighbours_Å": {"N142": "H146 1.02, H148 1.02, H164 1.33, Si89 1.79", "Si159": "H160 1.48, H161 1.49, N134 1.70, N163 1.79", "I162": "none", "N163": "H165 1.02, H166 1.04, H164 1.29, Si159 1.79", "H164": "N163 1.29, N142 1.33"}, "bader_charges_e": {"N142": -1.48, "Si159": 3.01, "I162": -0.77, "N163": -1.51, "H164": 0.52}, "gap_eV": {"r²SCAN+rVV10": 4.06, "HSE06-D3(BJ)": 4.46}, "dipole_e_Å": -0.15}, {"state": "the path's end", "is": "a minimum", "energy_eV": -0.58, "lengths_Å": {"Si159–N163": 1.75, "N163–H164": 1.83, "Si159–I162": 4.89, "H164–I162": 6.1, "H164–N142": 1.06}, "bonded_neighbours_Å": {"N142": "H148 1.02, H146 1.02, H164 1.06, Si89 1.84", "Si159": "H160 1.49, H161 1.49, N134 1.72, N163 1.75", "I162": "none", "N163": "H165 1.02, H166 1.02, Si159 1.75", "H164": "N142 1.06"}, "bader_charges_e": {"N142": -1.42, "Si159": 3.02, "I162": -0.76, "N163": -1.56, "H164": 0.5}, "gap_eV": {"r²SCAN+rVV10": 4.06, "HSE06-D3(BJ)": 4.49}, "dipole_e_Å": -0.35}, {"state": "the surface after the step", "is": "a minimum", "lengths_Å": {"Si159–N163": 1.73}, "bonded_neighbours_Å": {"N142": "H146 1.01, H148 1.01, Si89 1.73", "Si159": "H161 1.49, H160 1.49, N134 1.70, N163 1.73", "N163": "H166 1.01, H165 1.01, Si159 1.73"}, "bader_charges_e": {"N142": -1.57, "Si159": 3.03, "N163": -1.54}, "gap_eV": {"r²SCAN+rVV10": 3.78, "HSE06-D3(BJ)": 4.24}, "band_edges_from_the_vacuum_eV": {"r²SCAN+rVV10": {"highest_filled": -4.3, "lowest_empty": -0.52}, "HSE06-D3(BJ)": {"highest_filled": -4.88, "lowest_empty": -0.64}}, "dipole_e_Å": 0.72}, {"state": "the leaving gas", "is": "a molecule of HI", "lengths_Å": {"H164–I162": 1.61}, "stiff_vibrations_per_cm": [2318], "bonded_neighbours_Å": {"I162": "H164 1.61", "H164": "I162 1.61"}, "bader_charges_e": {"I162": 0.06, "H164": -0.06}, "homo_lumo_gap_eV": {"r²SCAN+rVV10": 5.62, "HSE06-D3(BJ)": 6.2}}]}, "structures": {"about": "Positions in Å of the reacting groups and the atoms that hold them, with the vacuum along +z. The slab is periodic in its plane, so two bonded atoms may be printed a cell apart. The minima and saddles are r²SCAN+rVV10's.", "the path's start": "Si89 10.48 0.23 13.02; N134 8.57 -2.47 14.42; N142 10.91 1.12 14.43; H146 10.45 0.84 15.29; H148 11.89 1.33 14.58; Si159 8.99 -1.95 15.98; H160 10.46 -1.89 16.20; H161 8.43 -0.63 16.34; I162 8.21 -3.61 17.62; N163 5.50 -0.77 16.55; H164 5.53 -0.07 15.81; H165 5.83 -0.32 17.40; H166 4.52 -0.99 16.70", "saddle 1": "Si89 10.48 0.23 13.03; N134 8.55 -2.49 14.42; N142 10.92 1.12 14.44; H146 10.50 0.77 15.29; H148 11.89 1.33 14.57; Si159 8.98 -2.18 16.04; H160 10.32 -2.84 16.17; H161 9.32 -0.79 16.45; I162 7.94 -3.78 17.73; N163 6.86 -1.11 16.33; H164 6.68 -0.34 15.68; H165 6.85 -0.73 17.27; H166 6.09 -1.76 16.27", "saddle 2": "Si89 10.44 0.22 12.94; N134 8.58 -2.37 14.47; N142 10.89 1.00 14.50; H146 11.89 0.98 14.69; H148 10.61 1.98 14.49; Si159 8.93 -1.84 16.05; H160 7.90 -2.24 17.04; H161 10.26 -2.31 16.52; I162 4.49 -0.03 16.36; N163 9.10 -0.05 16.09; H164 10.07 0.42 15.38; H165 9.23 0.25 17.05; H166 8.29 0.48 15.72"}, "run_times": ["search for the lowest product with the learned potential PET-MAD and D3(BJ), 2 runs (164 to 166 atoms): 591 to 1,159 s each on 16 vCPUs (AMD EPYC).", "first guesses at the step's saddles with the learned potential PET-MAD and D3(BJ), 2 runs (164 to 166 atoms): 462 to 593 s each on 16 vCPUs (Intel Xeon).", "relaxations with a learned potential, and not DFT, 3 runs (162 to 166 atoms): 41 to 58 s each on one shared H100.", "checks of the proposed structures with the learned potential PET-MAD and D3(BJ), 3 runs (164 to 166 atoms): 41 to 332 s each on 8 vCPUs (AMD EPYC).", "r²SCAN+rVV10 relaxation in our DFT code, with the learned potential PET-MAD choosing the steps, 15 runs (159 to 166 atoms): 33 to 147 s each on 16 vCPUs (AMD EPYC).", "r²SCAN+rVV10 single point in our DFT code, with a search for lower electronic states, 21 runs (159 to 166 atoms): 46 to 99 s each on 16 vCPUs (AMD EPYC, Intel Xeon).", "r²SCAN+rVV10 relaxation of a molecule in our DFT code, with the learned potential PET-MAD choosing the steps, 3 runs (2 to 5 atoms): 14 to 16 s each on 8 vCPUs (AMD EPYC, Intel Xeon).", "r²SCAN+rVV10 single point of a molecule in our DFT code, with a search for lower electronic states, 3 runs (2 to 5 atoms): 14 to 20 s each on 8 vCPUs (AMD EPYC, Intel Xeon).", "search for the step's paths with the learned potential PET-MAD and D3(BJ) (166 atoms): 12,496 s on 16 vCPUs (Intel Xeon).", "searches for saddles and their ends with a learned potential, and not DFT, 3 runs (166 atoms): 51 to 315 s each on one shared H100.", "turning groups about their bonds, with no energies: 4 s on 4 vCPUs (AMD EPYC).", "r²SCAN+rVV10 search for saddles and their ends in our DFT code, with the learned potential PET-MAD choosing the steps (166 atoms): 3,264 s on 16 vCPUs (Intel Xeon).", "rev-vdW-DF2 single point of a molecule in our DFT code, with a search for lower electronic states, 2 runs (2 to 4 atoms): 11 to 23 s each on 8 vCPUs (AMD EPYC).", "RPBE single point of a molecule in our DFT code, with a search for lower electronic states, 2 runs (2 to 4 atoms): 7 to 13 s each on 8 vCPUs (AMD EPYC).", "HSE06-D3(BJ) single point of a molecule in our DFT code, with a search for lower electronic states, 2 runs (2 to 4 atoms): 15 to 24 s each on 8 vCPUs (AMD EPYC).", "ωB97M-V single point of a molecule in our DFT code, with a search for lower electronic states, 2 runs (2 to 4 atoms): 38 to 70 s each on 8 vCPUs (AMD EPYC).", "rev-vdW-DF2 single point in our DFT code, with a search for lower electronic states (162 atoms): 49 s on 16 vCPUs (AMD EPYC).", "RPBE single point in our DFT code, with a search for lower electronic states (162 atoms): 30 s on 16 vCPUs (AMD EPYC).", "HSE06-D3(BJ) single point in our DFT code, with a search for lower electronic states (162 atoms): 13 s on one H200.", "ωB97M-V single point in our DFT code, with a search for lower electronic states (162 atoms): 30 s on one H200.", "rev-vdW-DF2 single points on 6 structures in our DFT code, with a search for lower electronic states (166 atoms): 372 s on 16 vCPUs (AMD EPYC).", "RPBE single points on 6 structures in our DFT code, with a search for lower electronic states (166 atoms): 207 s on 16 vCPUs (AMD EPYC).", "HSE06-D3(BJ) single points on 6 structures in our DFT code, with a search for lower electronic states (166 atoms): 85 s on one H200.", "ωB97M-V single points on 6 structures in our DFT code, with a search for lower electronic states (166 atoms): 148 s on one H200.", "r²SCAN+rVV10 force constants by finite differences in our DFT code, 7 runs (162 to 166 atoms): 653 to 824 s each on 16 vCPUs (AMD EPYC).", "r²SCAN+rVV10 force constants by finite differences in our DFT code, 2 runs (2 to 4 atoms): 45 to 47 s each on 8 vCPUs (AMD EPYC).", "single points of a molecule or a capped cluster in HSE06-D3(BJ), ωB97M-V, r²SCAN+rVV10, in a triple-zeta basis, in our DFT code, 9 runs (2 to 18 atoms): 4 to 30 s each on 8 vCPUs (AMD EPYC).", "CCSD(T) of a molecule or a capped cluster in a triple-zeta basis, with MP2 in a quadruple-zeta one, in our DFT code, 6 runs (14 to 18 atoms): 36 to 70 s each on 16 vCPUs (AMD EPYC).", "CCSD(T) of a molecule or a capped cluster in a triple-zeta basis, with MP2 in a quadruple-zeta one, in our DFT code, 3 runs (2 to 16 atoms): 5 to 53 s each on 8 vCPUs (AMD EPYC)."]}